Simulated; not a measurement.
{"material": "amorphous SiO₂/largely crystalline HfO₂ with an oxide layer of Ce, at 10.9×10¹⁴ cations/cm²", "family": "thinner and thicker dipole layers between amorphous silica and largely crystalline hafnia", "design": {"dopant": "Ce", "codopant": null, "share": 50, "cations": 12}, "added_cations_1e14_per_cm2": {"Ce": 10.88}, "method": "Learned potentials made this structure. NEP89 quenched the two films, and PET-MAD relaxed them, and then, with every mass set to 25 u, melted the middle of the stack at 5000 K, held it at 3200 K for 4.5 ps, cooled it to 1400 K in 9 ps and then to 100 K, and relaxed it. r²SCAN at 500 eV (PAW, Γ point, dipole correction) then relaxed it for up to 12 steps, towards 0.12 eV/Å. Atoms tagged 0 stayed where the potentials put them, and those tagged 2 moved as one body. The undoped stacks' and crystalline oxides' values were calculated beforehand in the DFT code, with the same PAW files. A threshold shift is the vacuum step of a blank, which is the same stack with a layer of HfO₂, less this stack's. The blank's layer has as many cations as this one. What HSE06 adds to the blank is taken from a blank with eight. No cell was tested for whether bonds still join the silica to the hafnia.", "check_against_measurements": "At this dose the method failed its check. With La, Al and Y, mean shifts from the blank were 0.37 V off, where predicting no shift gives 0.29, though the three came out in the measured order. From the stack with no layer, which wasn't the check's zero, they were 0.20 V off. The measured values were interpolated or scaled from other doses, and the other elements and quantities are unchecked at this one. No measured shift was compared for Ce.", "limits": "There is no silicon channel, gate metal or fixed charge, and the layer was put at the interface by hand. The potentials have no explicit long-range electrostatics. PET-MAD's energies favour large dipoles more than r²SCAN's do, so it probably exaggerates differences between layers. The slab's free faces can set its gap. The melt's height is fixed by an assumed volume for each oxide, which the added thickness mostly repeats.", "note": "This is one small glass. Its step scatters from glass to glass by 0.6 to 1.2 V, depending on the layer, so only the mean of many is a prediction. A state's shares are as the DFT code divides it among the atoms, and another division would give other shares.", "zero_of_the_shifts": "The blank only adds HfO₂ to HfO₂, which should shift nothing, yet its vacuum step lies 0.41 ± 0.05 V from that of the stack with no layer, for an unknown cause. So the zero of these shifts is unsure by about that much, and those from the blank were mostly more negative than the measured ones.", "threshold_shift_of_all_cells_V": {"mean": -0.742, "standard_error": 0.063, "cells": 125, "mean_from_the_stack_with_no_layer": -0.341}, "r2SCAN": {"vacuum_step_hafnia_less_silica_eV": -0.796, "slab_gap_eV": 1.369, "highest_filled_state_shares": {"O": 0.92, "Si": 0.0, "Hf": 0.05, "Ce": 0.04}, "lowest_empty_state_shares": {"O": 0.04, "Si": 0.0, "Hf": 0.0, "Ce": 0.96}, "threshold_shift_V": -1.088, "largest_force_left_eV_per_angstrom": 0.085, "dopants": {"Ce": {"effective_coordination_number": 5.18, "oxygen_bond_angstrom": 2.241, "share_of_its_oxygens_on_Si": 0.34, "share_of_its_oxygens_on_Hf": 0.52}}, "Si_O_Si_bridges": 41, "oxygens_on_one_Si": 14, "O_O_bonds": 0}, "structure_from_the_learned_potentials": {"cell_angstrom": [10.5, 10.5, 31.0], "elements": "O O O Si O O O Si Si Si O O O O Si O O O O O O O O O O Si Si O O O Si Si O Si O O Si O O O Si Si Si O Si O O Si O O O O O O O O Si O Si O O Si Si O Si O Si Si O Si O O O Hf O O Hf O O Hf O O O Hf O O Hf Hf Hf O O Hf Hf O O O Hf Hf O O O O O O O Hf O Hf Hf Hf O O O O O O O Hf O O Hf O O Hf O Hf O O O Hf Hf O Hf O O O O O O O O Hf Hf O O O Ce O O O Ce Ce O O Ce O O O Ce Ce Ce O Ce O O O Ce O O O Ce O O O O O Ce O Ce O", "tags": "100111011010110110000010100110101110001000001010011100100010110000110111221221111112122221112211212222122111121212221111221121111111212112222121111111111111111111111111111111111111", "positions_angstrom": [[6.68, 0.262, 11.508], [8.244, 7.063, 5.059], [1.873, 1.411, 6.878], [3.704, 5.612, 10.841], [0.146, 8.536, 16.479], [2.444, 6.239, 10.029], [1.326, 9.439, 7.147], [6.72, 6.407, 10.577], [9.72, 2.554, 9.54], [7.905, 9.722, 8.354], [10.158, 0.234, 12.363], [9.821, 8.393, 6.337], [8.551, 9.931, 18.261], [3.551, 5.928, 12.395], [4.308, 3.884, 6.267], [3.209, 1.166, 11.317], [5.909, 2.681, 9.92], [9.495, 9.501, 8.684], [7.973, 9.884, 5.144], [5.726, 4.216, 5.544], [7.394, 2.097, 5.411], [3.8, 10.243, 7.372], [0.518, 8.627, 13.665], [7.485, 3.846, 7.461], [7.465, 6.016, 9.172], [7.238, 3.66, 5.848], [0.405, 1.994, 6.627], [0.321, 2.681, 10.688], [5.143, 6.113, 10.308], [1.698, 5.361, 7.614], [0.97, 1.362, 15.237], [2.68, 9.256, 7.995], [3.685, 3.994, 10.445], [3.11, 10.124, 10.903], [8.368, 1.755, 10.02], [7.784, 0.582, 7.474], [1.443, 4.853, 6.084], [3.001, 4.612, 5.573], [7.134, 2.449, 12.332], [8.394, 4.509, 5.069], [8.338, 4.94, 8.318], [3.43, 1.327, 7.268], [1.965, 6.646, 8.553], [0.536, 7.417, 8.61], [9.666, 7.736, 13.181], [4.382, 4.26, 7.871], [9.263, 4.17, 9.407], [0.031, 8.687, 7.74], [7.431, 8.528, 7.316], [2.401, 9.789, 9.485], [4.54, 9.344, 10.908], [5.319, 6.052, 18.233], [0.649, 3.451, 5.991], [0.347, 5.81, 5.28], [6.631, 9.826, 9.286], [4.195, 2.248, 6.18], [9.213, 5.822, 5.595], [9.158, 5.789, 7.222], [6.967, 1.836, 10.867], [9.852, 1.128, 5.747], [7.858, 5.174, 15.344], [3.76, 5.139, 13.847], [8.248, 0.815, 5.92], [3.086, 7.684, 7.935], [8.273, 8.459, 5.9], [10.147, 2.132, 8.023], [0.977, 9.999, 12.913], [4.513, 3.247, 9.233], [3.798, 1.894, 8.74], [6.13, 9.411, 10.742], [5.26, 5.546, 14.285], [8.422, 8.697, 13.523], [9.282, 1.053, 23.665], [5.359, 9.889, 24.366], [3.842, 1.754, 21.106], [4.085, 2.747, 25.564], [5.558, 6.21, 24.053], [6.234, 0.312, 19.89], [6.446, 7.74, 20.379], [6.028, 5.678, 20.092], [3.934, 1.204, 18.188], [10.018, 7.248, 20.367], [9.936, 0.77, 15.361], [2.978, 7.772, 25.31], [6.76, 1.84, 17.621], [1.19, 4.423, 23.87], [5.452, 2.676, 24.023], [7.912, 1.01, 25.201], [0.521, 6.419, 23.853], [1.271, 4.606, 12.364], [1.75, 3.83, 17.684], [9.927, 0.1, 19.84], [2.738, 4.426, 25.173], [3.539, 9.727, 25.758], [9.04, 3.818, 23.249], [7.292, 7.038, 23.067], [0.12, 2.621, 24.13], [2.196, 0.874, 21.718], [6.158, 8.158, 24.855], [7.007, 5.997, 25.551], [3.944, 4.33, 23.528], [6.473, 4.395, 23.646], [9.781, 3.986, 19.936], [8.872, 9.531, 25.164], [1.284, 8.367, 24.4], [3.119, 5.083, 21.659], [6.529, 2.531, 21.655], [4.548, 8.254, 21.331], [8.364, 3.592, 21.215], [8.133, 7.631, 24.725], [1.094, 2.37, 22.317], [9.281, 2.68, 25.683], [4.752, 3.572, 17.458], [1.607, 2.756, 25.735], [1.709, 6.181, 25.614], [1.262, 0.764, 24.195], [2.765, 9.202, 21.391], [8.321, 7.521, 21.398], [7.831, 5.566, 21.067], [8.812, 1.566, 20.857], [10.37, 9.86, 23.602], [4.012, 7.8, 23.652], [9.615, 7.875, 23.128], [7.144, 0.519, 21.585], [6.296, 0.067, 25.941], [0.794, 3.019, 19.213], [5.765, 9.534, 22.341], [3.334, 6.713, 20.349], [5.031, 6.216, 21.973], [1.522, 7.74, 20.406], [9.825, 4.414, 15.267], [0.805, 9.223, 19.12], [8.044, 4.323, 25.049], [7.42, 5.507, 11.714], [6.575, 0.948, 23.637], [1.567, 6.44, 22.123], [2.045, 4.262, 20.234], [6.806, 2.762, 25.531], [9.437, 6.056, 25.061], [3.962, 0.95, 23.688], [4.163, 6.038, 25.572], [8.588, 1.166, 16.986], [2.838, 1.146, 25.334], [2.001, 0.923, 16.381], [9.78, 7.264, 11.635], [5.19, 9.922, 16.816], [8.309, 0.352, 13.584], [3.691, 3.54, 13.489], [8.449, 9.529, 21.096], [6.962, 3.973, 19.345], [5.206, 2.288, 19.627], [6.834, 4.29, 13.604], [4.354, 8.906, 19.279], [7.322, 0.517, 15.327], [9.808, 7.398, 18.018], [1.678, 0.643, 13.868], [1.574, 6.823, 18.54], [6.187, 3.055, 15.267], [5.046, 1.499, 16.274], [9.885, 5.117, 11.737], [6.798, 4.335, 17.093], [10.002, 6.342, 13.969], [3.17, 5.203, 18.26], [0.394, 10.075, 21.737], [0.051, 5.821, 16.491], [2.936, 8.398, 16.418], [6.322, 8.951, 18.363], [8.898, 3.18, 16.552], [7.778, 7.119, 18.043], [9.118, 3.924, 13.348], [2.764, 9.892, 17.849], [6.8, 7.977, 11.032], [1.395, 1.166, 19.905], [0.822, 2.92, 14.788], [2.732, 5.607, 14.99], [2.127, 9.407, 11.96], [1.444, 7.288, 15.463], [4.498, 4.371, 20.266], [2.026, 2.682, 12.343], [10.013, 1.547, 18.355]]}, "structure_after_r2SCAN": {"cell_angstrom": [10.5, 10.5, 31.0], "elements": "O O O Si O O O Si Si Si O O O O Si O O O O O O O O O O Si Si O O O Si Si O Si O O Si O O O Si Si Si O Si O O Si O O O O O O O O Si O Si O O Si Si O Si O Si Si O Si O O O Hf O O Hf O O Hf O O O Hf O O Hf Hf Hf O O Hf Hf O O O Hf Hf O O O O O O O Hf O Hf Hf Hf O O O O O O O Hf O O Hf O O Hf O Hf O O O Hf Hf O Hf O O O O O O O O Hf Hf O O O Ce O O O Ce Ce O O Ce O O O Ce Ce Ce O Ce O O O Ce O O O Ce O O O O O Ce O Ce O", "tags": "100111011010110110000010100110101110001000001010011100100010110000110111221221111112122221112211212222122111121212221111221121111111212112222121111111111111111111111111111111111111", "positions_angstrom": [[6.689, 0.258, 11.533], [8.244, 7.063, 5.059], [1.873, 1.411, 6.878], [3.696, 5.586, 10.816], [0.448, 8.525, 16.664], [2.445, 6.231, 10.018], [1.326, 9.439, 7.147], [6.718, 6.374, 10.623], [9.716, 2.55, 9.538], [7.905, 9.722, 8.354], [10.191, 0.208, 12.379], [9.821, 8.393, 6.337], [8.631, 9.817, 18.356], [3.491, 5.91, 12.361], [4.308, 3.884, 6.267], [3.152, 1.138, 11.337], [5.906, 2.669, 9.952], [9.495, 9.501, 8.684], [7.973, 9.884, 5.144], [5.726, 4.216, 5.544], [7.394, 2.097, 5.411], [3.8, 10.243, 7.372], [0.502, 8.594, 13.711], [7.485, 3.846, 7.461], [7.488, 5.999, 9.219], [7.238, 3.66, 5.848], [0.405, 1.994, 6.627], [0.315, 2.641, 10.689], [5.147, 6.086, 10.315], [1.698, 5.361, 7.614], [1.072, 1.258, 15.319], [2.68, 9.256, 7.995], [3.671, 3.98, 10.425], [3.099, 10.094, 10.918], [8.365, 1.754, 10.033], [7.784, 0.582, 7.474], [1.443, 4.853, 6.084], [3.001, 4.612, 5.573], [7.183, 2.458, 12.361], [8.394, 4.509, 5.069], [8.338, 4.94, 8.318], [3.43, 1.327, 7.268], [1.965, 6.646, 8.553], [0.536, 7.417, 8.61], [9.639, 7.713, 13.25], [4.382, 4.26, 7.871], [9.266, 4.162, 9.402], [0.031, 8.687, 7.74], [7.431, 8.528, 7.316], [2.402, 9.775, 9.493], [4.55, 9.352, 10.918], [5.447, 5.812, 18.396], [0.649, 3.451, 5.991], [0.347, 5.81, 5.28], [6.654, 9.805, 9.312], [4.195, 2.248, 6.18], [9.213, 5.822, 5.595], [9.158, 5.789, 7.222], [6.977, 1.836, 10.906], [9.852, 1.128, 5.747], [7.887, 5.058, 15.525], [3.722, 5.083, 13.775], [8.248, 0.815, 5.92], [3.086, 7.684, 7.935], [8.273, 8.459, 5.9], [10.147, 2.132, 8.023], [0.989, 9.94, 12.933], [4.52, 3.239, 9.234], [3.798, 1.894, 8.74], [6.142, 9.4, 10.77], [5.216, 5.515, 14.205], [8.417, 8.702, 13.591], [9.356, 0.868, 23.859], [5.432, 9.705, 24.56], [3.865, 1.617, 21.32], [4.158, 2.562, 25.757], [5.631, 6.025, 24.247], [6.294, 0.151, 20.069], [6.497, 7.553, 20.545], [6.102, 5.493, 20.28], [3.951, 0.935, 18.388], [10.078, 7.086, 20.536], [10.039, 0.666, 15.482], [3.052, 7.588, 25.504], [6.83, 1.698, 17.716], [1.264, 4.238, 24.064], [5.525, 2.492, 24.217], [7.985, 0.825, 25.395], [0.594, 6.234, 24.047], [1.217, 4.564, 12.38], [1.751, 3.701, 17.884], [9.978, -0.033, 20.014], [2.811, 4.241, 25.366], [3.612, 9.543, 25.952], [9.111, 3.637, 23.435], [7.366, 6.858, 23.253], [0.193, 2.436, 24.324], [2.242, 0.698, 21.923], [6.231, 7.974, 25.049], [7.08, 5.813, 25.744], [4.018, 4.145, 23.721], [6.546, 4.211, 23.84], [9.842, 3.817, 20.175], [8.946, 9.346, 25.357], [1.357, 8.183, 24.594], [3.202, 4.913, 21.87], [6.582, 2.339, 21.842], [4.624, 8.081, 21.49], [8.415, 3.414, 21.434], [8.206, 7.447, 24.918], [1.156, 2.203, 22.511], [9.354, 2.495, 25.877], [4.753, 3.346, 17.691], [1.68, 2.571, 25.929], [1.782, 5.996, 25.808], [1.336, 0.579, 24.389], [2.844, 9.058, 21.553], [8.392, 7.344, 21.584], [7.895, 5.392, 21.247], [8.874, 1.393, 21.064], [10.443, 9.675, 23.796], [4.085, 7.615, 23.846], [9.683, 7.702, 23.305], [7.204, 0.342, 21.773], [6.369, -0.118, 26.135], [0.851, 2.87, 19.442], [5.842, 9.347, 22.52], [3.389, 6.554, 20.558], [5.095, 6.032, 22.158], [1.57, 7.593, 20.643], [9.863, 4.334, 15.4], [0.862, 9.07, 19.322], [8.118, 4.139, 25.242], [7.384, 5.46, 11.775], [6.649, 0.764, 23.83], [1.642, 6.258, 22.321], [2.129, 4.103, 20.412], [6.879, 2.578, 25.725], [9.51, 5.871, 25.254], [4.035, 0.766, 23.881], [4.236, 5.853, 25.766], [8.689, 1.054, 17.112], [2.911, 0.961, 25.528], [2.177, 0.791, 16.387], [9.738, 7.23, 11.703], [5.295, 9.788, 16.937], [8.367, 0.376, 13.648], [3.671, 3.492, 13.391], [8.481, 9.344, 21.178], [7.025, 3.784, 19.52], [5.218, 2.111, 19.816], [6.842, 4.246, 13.775], [4.417, 8.711, 19.412], [7.409, 0.521, 15.368], [9.936, 7.336, 18.171], [1.704, 0.561, 13.897], [1.643, 6.703, 18.766], [6.106, 3.026, 15.409], [5.008, 1.365, 16.465], [9.803, 5.081, 11.815], [6.829, 4.149, 17.296], [9.93, 6.316, 14.031], [3.194, 5.068, 18.483], [0.436, 9.88, 21.921], [0.11, 5.798, 16.551], [3.111, 8.113, 16.555], [6.432, 8.838, 18.548], [8.984, 3.066, 16.664], [7.898, 7.063, 18.229], [9.15, 3.857, 13.482], [2.793, 9.604, 17.956], [6.788, 7.952, 11.066], [1.409, 1.009, 20.12], [0.879, 2.822, 14.885], [2.664, 5.494, 14.908], [2.133, 9.343, 11.976], [1.504, 7.228, 15.467], [4.558, 4.212, 20.454], [1.95, 2.627, 12.379], [10.059, 1.436, 18.524]]}, "run_times": ["melt and quench of 2 cells with the learned potential PET-MAD, 64 runs (180 atoms): 2,544 to 5,465 s each on 4 vCPUs (AMD EPYC, Intel Xeon).", "r²SCAN relaxation, 127 runs (180 atoms): 558 to 12,392 s each on 16 vCPUs (AMD EPYC, Intel Xeon).", "HSE06 single point, 4 runs (180 atoms): 775 to 987 s each on 16 vCPUs (AMD EPYC, Intel Xeon)."]}